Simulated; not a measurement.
{"formula": "CaSn2S5", "space_group": "P-1", "property": "electric field gradients and quadrupole couplings", "method": {"name": "r²SCAN+rVV10", "program": "dft", "known_error": "In our tests on 74 crystals, 83 quadrupole couplings of various elements lay typically 10% from the measured ones, and within 25% four times in five, though small ones can be far off."}, "notes": ["The gradients are for atoms at rest. Vzz is the tensor's principal value of largest size. A coupling is the size of eQVzz/h, for the isotope's tabulated quadrupole moment Q (Stone, IAEA, INDC(NDS)-0833, 2021). A site's number counts its element's sites in the structure's order.", "Spin–orbit coupling is left out, which can move the gradients at and beside Sn. In our tests it moved some heavy elements' by next to nothing, and Bi's in Bi₂Se₃ by over half.", "The remaining notes are on the crystal's structure and ground state.", "The gap in r²SCAN+rVV10 is typically 20 to 30% too narrow, by our tests."], "caution": "Some of these results are doubtful; see the notes after them.", "values": {"sites": {"Ca": {"Vzz_1e21_V_per_m2": 2.1, "asymmetry": 0.42, "isotope": "43Ca", "quadrupole_coupling_size_MHz": 2.08, "highest_NQR_line_MHz": 0.437}, "Sn1": {"Vzz_1e21_V_per_m2": -13.7, "asymmetry": 0.6}, "Sn2": {"Vzz_1e21_V_per_m2": -5.84, "asymmetry": 0.22}, "Sn3": {"Vzz_1e21_V_per_m2": 4.85, "asymmetry": 0.27}, "S1": {"Vzz_1e21_V_per_m2": 11.5, "asymmetry": 0.97, "Vzz_axis": "at 19° to its shortest bond (to Sn)", "isotope": "33S", "quadrupole_coupling_size_MHz": 19.3, "highest_NQR_line_MHz": 11.1}, "S2": {"Vzz_1e21_V_per_m2": -13.8, "asymmetry": 0.98, "isotope": "33S", "quadrupole_coupling_size_MHz": 23.1, "highest_NQR_line_MHz": 13.3}, "S3": {"Vzz_1e21_V_per_m2": 12.6, "asymmetry": 0.88, "Vzz_axis": "at 13° to its shortest bond (to Sn)", "isotope": "33S", "quadrupole_coupling_size_MHz": 21.2, "highest_NQR_line_MHz": 11.9}, "S4": {"Vzz_1e21_V_per_m2": 12.8, "asymmetry": 0.85, "Vzz_axis": "at 15° to its shortest bond (to Sn)", "isotope": "33S", "quadrupole_coupling_size_MHz": 21.5, "highest_NQR_line_MHz": 12.0}, "S5": {"Vzz_1e21_V_per_m2": 11.2, "asymmetry": 0.85, "Vzz_axis": "towards a neighbouring Sn", "isotope": "33S", "quadrupole_coupling_size_MHz": 18.8, "highest_NQR_line_MHz": 10.4}}}, "structure": {"cell": {"a": 6.866, "b": 7.134, "c": 8.988, "alpha": 105.22, "beta": 102.71, "gamma": 106.2}, "sites": [["Ca", "2i", 0.3692, 0.678, 0.2012], ["Sn", "1a", 0, 0, 0], ["Sn", "1b", 0, 0, 0.5], ["Sn", "2i", 0.3051, 0.671, 0.7401], ["S", "2i", 0.0413, 0.6484, 0.8753], ["S", "2i", 0.0953, 0.9034, 0.2428], ["S", "2i", 0.2908, 0.3526, 0.5561], ["S", "2i", 0.331, 0.9045, 0.5926], ["S", "2i", 0.3858, 0.2478, 0.0298]], "relaxed_in": "r²SCAN+rVV10", "starting_structure": "a calculated one from the Alexandria database"}, "ground_state": {"method": "r²SCAN+rVV10", "program": "dft", "energy_above_hull_meV_per_atom": 95, "magnetic_order": "none"}, "notes_on_the_results": {"notes": ["By Löwdin's projections, S2's p orbital along the axis of Vzz holds 1.81 electrons, and the two across it 1.44 each on average; S3's p orbital along the axis of Vzz holds 1.31 electrons, and the two across it 1.69 each on average; S4's p orbital along the axis of Vzz holds 1.31 electrons, and the two across it 1.67 each on average. These counts move charge from anions to cations, so they compare only between sites with like neighbours, and to about 0.03 electron. In our tests such counts followed large changes of a gradient, but not always those of about 10%.", "Where the asymmetry is near 1, Vzz's sign and axis say little.", "The remaining notes are on the crystal's structure and ground state.", "Another structure of this formula, one from the Materials Project in space group Pbam, lies 18 meV per atom below the crystal."]}, "run_times": {"this_property": ["r²SCAN+rVV10 single point with electric field gradients (16 atoms, 120 k-points): 15 s on 16 vCPUs (AMD EPYC).", "r²SCAN+rVV10 single point (16 atoms, 120 k-points): 19 s on 16 vCPUs (AMD EPYC).", "Together these used 9.1 vCPU-minutes."]}}